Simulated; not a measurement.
{"formula": "Hg2PCl2", "space_group": "C2/m", "property": "lattice thermal conductivity", "of": {"temperature_K": 300}, "method": {"name": "harmonic phonons by finite displacements in r²SCAN+rVV10", "program": "Our DFT code for the forces and phonopy 4.13 for the interpolation, with our own scripts for the force constants and sums", "known_error": "In our tests of r²SCAN, 11 of 136 crystals with a measured structure had an imaginary mode, and in 7 crystals whose lowest mode was at 20i to 73i cm⁻¹, VASP's lay within 9 cm⁻¹ of it."}, "notes": ["Wavevectors q are in the reciprocal axes of the conventional cell.", "The values leave out spin–orbit coupling.", "The remaining notes are on the crystal's structure and ground state.", "The gap in r²SCAN+rVV10 is typically 20 to 30% too narrow, by our tests."], "caution": "Some of these results are doubtful; see the notes after them.", "structure": {"cell": {"a": 8.66, "b": 7.97, "c": 7.685, "beta": 117.33}, "sites": [["Hg", "4e", 0.25, 0.25, 0], ["Hg", "4i", 0.2164, 0, 0.4281], ["P", "4i", 0.141, 0, 0.0858], ["Cl", "4h", 0, 0.2243, 0.5], ["Cl", "4i", 0.3946, 0, 0.7807]], "relaxed_in": "r²SCAN+rVV10", "starting_structure": "a calculated one from the Materials Project"}, "values": {"conductivity_W_per_m_K": null}, "ground_state": {"method": "r²SCAN+rVV10", "program": "our DFT code", "energy_above_hull_meV_per_atom": 0, "magnetic_order": "none"}, "notes_on_the_results": {"notes": ["No conductivity was calculated, since the Boltzmann equation needs every phonon to be real.", "There are imaginary modes at 2 of the 6 wavevectors that were calculated. The lowest calculated mode is 26i cm⁻¹ at the zone-boundary point q = (1, 0, 0). It has 50% of its kinetic energy on Cl and 49% on Hg. Cl moves furthest. So the crystal would distort at 0 K, unless zero-point motion prevents it. Heat can make such a structure stable, which harmonic phonons can't show."]}, "run_times": {"this_property": ["Our DFT code, r²SCAN+rVV10 single point (10 atoms, 96 k-points): 20 s on 4 vCPUs (AMD EPYC).", "Our DFT code, r²SCAN+rVV10 single point, 83 runs: from 7 s (10 atoms, 96 k-points) to 26 s (20 atoms, 48 k-points) on 16 vCPUs, summing to 23 min.", "Our DFT code, r²SCAN DFPT permittivity and Born charges with their ground state (10 atoms, 64 k-points, further k-points of its own for the field's response): 41 s on 16 vCPUs (AMD EPYC).", "phonopy, phonon spectrum and thermal properties from given force constants (10 atoms): 4 s on 4 vCPUs (AMD EPYC).", "phonopy, phonon density of states from given force constants (10 atoms): 3 s on 4 vCPUs (AMD EPYC).", "Together these used 6.3 vCPU-hours."]}}